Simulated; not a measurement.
{"formula": "CuNb13O33", "space_group": "C2/m", "property": "point defect", "of": {"defect": "Cu on Nb's site", "site": ["Nb", "4i", 0.1389, 0, 0.9665]}, "method": {"name": "r²SCAN supercell at one k-point, searched from several starting structures in PBEsol, relaxed in VASP, given its energies by single points in our DFT code, corrected for its size, and set against HSE06's band edges", "program": "VASP 6.6.1 for the supercells' structures, with our DFT code for their energies, our DFT code for the band edges and the permittivity, and pydefect 0.10.1 for the correction", "known_error": "This sort of defect wasn't checked systematically, but donors' levels deeper than 0.1 eV were 0.4 eV from measured ones on average, and anion vacancies' 0.6 eV; formation energies were 0.5 eV off for Schottky and Frenkel pairs, nearly all in halides, and a like calculation of neutral oxygen vacancies was 0.8 eV off. All those tests but the oxygen vacancies' had VASP's energies for the supercells, and not our DFT code's. The cells weren't relaxed again in our DFT code, which would usually change the energies only slightly. A capture's relaxation and emission peak are more sensitive to that."}, "notes": ["The remaining notes are on the crystal's structure and ground state.", "r²SCAN binds monovalent Cu in oxides too weakly against divalent Cu and the metal, by about 0.1 eV for each Cu atom in our test against measurement. So it makes Cu₂O unstable against CuO and Cu, though the real one is stable.", "r²SCAN puts Cu's and Ag's filled d levels too high, so such a compound's gap is typically 0.8 to 1.5 eV too narrow, and can close."], "caution": "Some of these results are doubtful; see the notes after them.", "values": {"host_band_gap_eV": 1.97, "stable_charges": [-1, -2, -3, -4], "further_charges_may_be_stable": true, "transition_levels": [{"charges": "-1/-2", "above_valence_band_eV": null, "below_conduction_band_eV": null}, {"charges": "-2/-3", "above_valence_band_eV": 0.16, "below_conduction_band_eV": 1.81}, {"charges": "-3/-4", "above_valence_band_eV": 1.93, "below_conduction_band_eV": 0.04}], "formation_energy_with_fermi_level_at_valence_band_top_eV": {"-1": null, "-2": 4.74, "-3": 4.91, "-4": 6.84}, "formation_energy_with_fermi_level_in_mid_gap_eV": 1.95, "growth_for_these_energies": {"favours_the_defect": "most", "chemical_potentials_from_elements_at_0_K_eV": {"Cu": 0.0, "Nb": -6.26}, "in_equilibrium_with": ["elemental Cu", "solid CuO from the Materials Project", "solid Nb₂O₅ from the Materials Project"]}, "unpaired_electrons": {"-2": 0, "-3": 1, "-4": 0}, "capture_of_a_carrier": {"charge_before": -2, "captures": "electron", "zero_phonon_line_eV": 1.81, "relaxation_energy_eV": 0.66, "mean_phonon_energy_meV": 69, "huang_rhys_factor": 9.4, "classical_barrier_to_nonradiative_capture_eV": 0.51, "emission_peak_if_radiative_eV": 1.15, "emission_width_at_300_K_eV": 0.54}}, "structure": {"cell": {"a": 22.619, "b": 3.811, "c": 15.502, "beta": 91.55}, "sites": [["Cu", "2a", 0, 0, 0], ["Nb", "2c", 0, 0, 0.5], ["Nb", "4i", 0.0694, 0, 0.7285], ["Nb", "4i", 0.088, 0, 0.1805], ["Nb", "4i", 0.1389, 0, 0.9665], ["Nb", "4i", 0.156, 0, 0.4082], ["Nb", "4i", 0.2242, 0, 0.6384], ["Nb", "4i", 0.2927, 0, 0.8726], ["O", "2d", 0, 0.5, 0.5], ["O", "4i", 0.0125, 0, 0.2116], ["O", "4i", 0.0345, 0, 0.6198], ["O", "4i", 0.0731, 0, 0.0486], ["O", "4i", 0.0825, 0, 0.4531], ["O", "4i", 0.102, 0, 0.8649], ["O", "4i", 0.129, 0, 0.2896], ["O", "4i", 0.1526, 0, 0.6931], ["O", "4i", 0.1821, 0, 0.113], ["O", "4i", 0.1959, 0, 0.5267], ["O", "4i", 0.2235, 0, 0.9307], ["O", "4i", 0.2512, 0, 0.3624], ["O", "4i", 0.2664, 0, 0.7637], ["O", "4i", 0.3201, 0, 0.5989], ["O", "4i", 0.3456, 0, 0.0028], ["O", "4i", 0.3884, 0, 0.8336], ["O", "4i", 0.4294, 0, 0.2536]], "relaxed_in": "r²SCAN", "starting_structure": "a measured one from the Crystallography Open Database"}, "ground_state": {"method": "r²SCAN", "program": "our DFT code", "energy_above_hull_meV_per_atom": 3, "magnetic_order": "none"}, "notes_on_the_results": {"notes": ["By its imaginary polar vibration the perfect crystal would distort at 0 K, and these numbers are for the undistorted form.", "Charges from −2 to −4 were calculated, in a supercell of 141 atoms whose images lie 11.4 Å apart. There, at one mean-value k-point, away from Γ, VASP relaxed twelve defect structures with PBEsol, and then, with r²SCAN, the best at each charge that the defect held. A relaxation stops, often at its first step in the second functional, once it is predicted to gain under 4 meV more in the first or 8 meV in the second, and that gain is counted. One that runs out of steps may have up to 50 meV left. The size correction (after Kumagai and Oba) uses a static permittivity taken as 42 to over 200 by axis. In our DFT code's perturbation theory with r²SCAN a polar vibration is imaginary, at 131i cm⁻¹, so the crystal has no static permittivity of its own, and that vibration is taken as real and very soft. Of the two sites on which it settled, it is on the one that is lowest at a charge of −4, by 1.78 eV in PBEsol. Its other charges were started only there, and on another site its levels may differ. Of the seven sites that Nb has, only three were calculated.", "Aligned by the mean electrostatic potential, HSE06's valence-band top lies 0.67 eV below r²SCAN's, and its conduction-band bottom 0.26 eV above r²SCAN's, whose gap is 1.04 eV with the supercell's settings. Unless it is said below, a deep level stays put while those edges move, so its depth changes by that edge's shift.", "The formation energies and levels are from single points in our DFT code with r²SCAN, at the same k-point, on the structures that VASP relaxed: the perfect cell's and the defect's at charges of −2, −3 and −4. The elements' energies are our DFT code's too, as the chemical potentials are. The structures, the spins, the orbitals that decide which states count, the band masses and the relaxation that follows a capture are VASP's. So are r²SCAN's own gap and band edges above.", "The level (−1/−2) isn't settled: at a charge of −1, its hole might trap itself in so polar a crystal, and no distortion that would trap it was calculated. It isn't known whether the defect can turn positive.", "At a charge of −4, it has 5 O at 1.89 to 2.23 Å, where Nb had 5 O at 1.76 to 2.01 Å. At a charge of −3, with one unpaired electron and 67% of the atoms' spin on one Cu, it has 5 O at 1.89 to 2.06 Å, where Nb had 5 O at 1.76 to 2.01 Å. At a charge of −2, it has 5 O at 1.84 to 2.02 Å, where Nb had 5 O at 1.76 to 2.01 Å.", "These energies put the crystal 3 meV per atom above its competing phases of other formulas, which is within the functional's error, so it is taken as level with them, which narrows the chemical potentials' range or fixes them.", "At a charge of −2 the defect can capture an electron from the conduction-band bottom, which frees 1.81 eV. The atoms then move, by 2.6 amu^½ Å in mass-weighted distance, and give 0.66 eV to phonons, so the emission peaks at 1.15 eV. Of that relaxation, 0.24 eV is the correction for the cell's size, mostly for the ions' polarisation beyond it. The motion and its forces are only those within the cell. By the forces that set off that motion, the phonons' mean energy is 69 meV, and so the Huang–Rhys factor is 9.4. That makes the band 0.50 eV wide at half its height in the cold, and 0.54 eV at 300 K. The two states' parabolas cross 0.51 eV up, which is the classical barrier to capture without light. Any error in HSE06's gap passes into these energies. Stiff modes rule the phonons' mean energy, so the Huang–Rhys factor is a lower bound. This isn't the light of a transition within Cu's own d or f shells, which wasn't calculated. In our tests in GaN, this method's emission peaks were 0.15 to 0.9 eV too low.", "It didn't settle on every site, so a lower one may have been missed. Where Cu has a partly filled d or f shell, its levels are less sure, since r²SCAN misplaces such a shell. That near the conduction-band bottom, and at so high a charge, (−3/−4) may not lie in the gap at all, given the error of the correction for the cell's size. Not every starting structure settled in the search for a distortion that traps a hole at a charge of −4, so a lower state at a charge of −3 may have been missed.", "These further numbers aren't settled. With a calculated band mass of 4 free-electron masses, a hydrogen-like model would bind the hole at a charge of −1 by roughly 0.029 eV.", "Whether a charge more positive than −1 is stable isn't known, since that turns on an energy that this method can't give.", "These numbers aren't settled, and are only for information. With the Fermi level at the valence-band top, the formation energy came out at 4.71 eV or less at a charge of 0 and 4.71 eV or less at −1. A bound isn't a run's energy, but that of the next charge with a weakly bound carrier added.", "O₂ is taken as no richer than at 1000 K and 1 bar, and all else is at 0 K. With the Fermi level less than 0.34 eV below the conduction-band bottom its energy is below zero, so it would form until it had pushed the Fermi level back.", "The level (−2/−3) lies inside r²SCAN's own valence band, and would leave the gap if it moved with that edge to HSE06's. The level (−3/−4) lies inside r²SCAN's own conduction band, and would leave the gap if it moved with that edge to HSE06's. Each charge's spin was chosen at a k-point that splits degenerate levels, and in PBEsol unless another came close there, so a higher one may be the true one. Only the nearest neighbours are listed, so longer bonds may be left out."]}, "run_times": {"this_property": ["Our DFT code, r²SCAN single point (47 atoms, 20 k-points): 11 s on 16 vCPUs (AMD EPYC).", "Our DFT code, HSE06 single point with band energies (47 atoms, 20 k-points, bands at 3 k-points): 8.5 min on 32 vCPUs (Intel Xeon).", "Our DFT code, r²SCAN single point with band energies (47 atoms, 40 k-points, bands at 4 k-points): 11 s on 16 vCPUs (AMD EPYC).", "Our DFT code, r²SCAN DFPT Γ-point phonons, permittivity and Born charges with their ground state (47 atoms, 40 k-points, further k-points of its own for the field's response): 9.4 min on 16 vCPUs (AMD EPYC).", "pydefect, finite-size charge corrections, 16 runs: 2 to 6 s each on 4 vCPUs, summing to 51 s.", "Our DFT code, r²SCAN single point, 4 runs (141 atoms, 1 k-point): from 1.8 min to 13 min (both of those: charged cell) on 4 vCPUs (Intel Xeon), summing to 21 min.", "Its runs, timed or not, include those on the perfect crystal, and any on an element, but not those behind its hull of competing phases."]}}